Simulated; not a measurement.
{"formula": "Y2Fe17C3", "space_group": "R-3m", "property": "magnetocrystalline anisotropy and orbital moments", "method": {"name": "r²SCAN with spin–orbit coupling, in the projected form, by second variation, summed by tetrahedra, without the spins' canting", "program": "dft", "known_error": "On 20 ferromagnetic metals in our tests, given their measured structures and orders, it had the measured easy direction for 16 and the anisotropy constant within a factor of two for 10, but another order can reverse its sign. r²SCAN has no unique form for spins that can tilt. On 60 random magnets with small cells, in the DFT code but with smearing, older PAW data and coarser k-meshes, the spin–orbit part in its multicollinear form, which we trust less, differed from the projected form's by a median of 21%, and had the other sign for 6."}, "notes": ["The anisotropy is for 0 K, and includes the dipolar energy. We haven't tested the orbital moments against measurements.", "An element's sites are numbered as they come in the structure.", "The remaining notes are on the crystal's structure and ground state.", "r²SCAN puts the magnetic metals Cr, Fe and Co too low in energy beside many of their compounds, so one that has been made can seem unstable, most of all where that element is among its competing phases.", "r²SCAN can give a metal moments that are too large, or that the real one lacks, and can choose the wrong order."], "values": {"anisotropy_constant_MJ_per_m3": -0.75, "anisotropy_energy_meV_per_magnetic_atom": -0.076, "easy_plane_at_right_angles_to": "c", "direction_is_clear_of_the_k_point_error": true, "field_that_turns_it_out_of_the_plane_T": 1.1, "spin_magnetisation_T": 1.78, "orbital_moments_μB": {"spins along c": {"Y": -0.007, "Fe1": 0.047, "Fe2": 0.04, "Fe3": 0.037, "Fe4": 0.049, "C": -0.003}, "spins along a": {"Y": -0.007, "Fe1": 0.047, "Fe2": 0.042, "Fe3": 0.044, "Fe4": 0.04, "C": -0.005}}}, "measured": ["Measured on Y2Fe17C3 (phase not stated): magnetic anisotropy constant -0.3 MJ/m³.", "Measured on Y2Fe17C3 (phase not stated): saturation magnetisation 1.26 T."], "structure": {"cell": {"a": 8.713, "c": 12.534}, "sites": [["Y", "6c", 0, 0, 0.3419], ["Fe", "6c", 0, 0, 0.0961], ["Fe", "9d", 0.5, 0, 0.5], ["Fe", "18f", 0.2835, 0, 0], ["Fe", "18h", 0.1626, 0.8374, 0.1795], ["C", "9e", 0.5, 0, 0]], "relaxed_in": "r²SCAN", "starting_structure": "a calculated one from the Materials Project"}, "ground_state": {"method": "r²SCAN", "program": "dft", "energy_above_hull_meV_per_atom": 49, "magnetic_order": "ferromagnetic"}, "notes_on_the_results": {"notes": ["Spin–orbit coupling is added to the collinear state by second variation. In r²SCAN the spin moments within atomic spheres are Y −0.12, Fe1 3.01, Fe2 2.85, Fe3 2.35, Fe4 2.52, C −0.13 μB.", "The spins lie in the plane at right angles to c. Along c they cost 0.076 meV per magnetic atom more, so K = −0.75 MJ/m³, to within about 0.01 from the k-points and how they are summed.", "In meV per magnetic atom, the energy along a less that along c is made of −0.080 from spin–orbit coupling in second variation with smearing, +0.000 from removing the smearing and +0.004 from the dipolar fields between the atoms (without a sample's shape). Half the change in each element's spin–orbit energy is Y +0.000, Fe −0.079, C +0.000. That splits what two elements cause together equally between them, and would add up to the first part if second order were exact.", "Orbital moments are means over a site's atoms, projected on orthogonalised (Löwdin) atomic orbitals, in second variation, and positive where parallel to the atom's spin.", "As a magnet it has no easy axis, and so no magnetic hardness.", "The dipolar part is summed over the spin density of the run without spin–orbit coupling. It leaves out each atom's field on itself, taking an atom to be all the points that lie nearest to it. With touching spheres as the atoms, it would be +0.003 meV per magnetic atom, in place of +0.004.", "In its projected form, r²SCAN sees the spin density only along the direction that is being tested, so a tilt of the spins away from that direction has no exchange field. Symmetry lets the spins cant when they lie along some of these directions. The projected form leaves out the energy of that canting, which can exceed the whole anisotropy, and reverse its sign.", "The finest k-mesh has 1,400 points. The directions' energies are summed on it by tetrahedra, which have no smearing but converge more slowly with the k-mesh. The density, the spin and orbital moments and the elements' shares have a Gaussian smearing of 0.1 eV. The PAW data and the cutoff, of 561 eV, are the defaults of the DFT code."]}, "run_times": {"this_property": ["r²SCAN single point (22 atoms, 175 k-points, spin-polarised): 35 s on 8 vCPUs (Intel Xeon).", "NumPy and SciPy, dipolar sum over the spin density: 10 s on 8 vCPUs (Intel Xeon).", "r²SCAN single point with force-theorem magnetic anisotropy, continued from the converged state (22 atoms, 175 k-points, 1,400-point k-mesh for the non-self-consistent bands, spin-polarised): 6.0 min on 8 vCPUs (Intel Xeon).", "Together these used 54 vCPU-minutes."]}}